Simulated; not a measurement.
{"formula": "Ti3VIr2", "space_group": "P-3m1", "property": "Mössbauer parameters", "of": {"nucleus": "193Ir"}, "method": {"name": "r²SCAN", "program": "dft", "known_error": "These runs use the DFT code's usual PAW data, as the ground state did."}, "notes": ["The hyperfine field rests on the calculated magnetic order, leaves out its orbital and dipolar parts, which can be as large, and isn't given as a value. It has hardly been tested at this nucleus, and may be several times off.", "Spin–orbit coupling is left out, which can move the gradients at and beside Ir. In our tests it moved some heavy elements' by next to nothing, and Bi's in Bi₂Se₃ by over half.", "The gradients are those of the magnetic state, whose order, uneven filling of the orbitals or slight distortion can give a site a gradient or an asymmetry that the structure's symmetry forbids.", "The remaining notes are on the crystal's structure and ground state.", "r²SCAN can give a metal moments that are too large, or that the real one lacks, and can choose the wrong order."], "structure": {"cell": {"a": 4.384, "c": 5.315}, "sites": [["Ti", "1a", 0, 0, 0], ["Ti", "2d", "1/3", "2/3", 0.3365], ["V", "1b", 0, 0, 0.5], ["Ir", "2d", "1/3", "2/3", 0.8302]], "relaxed_in": "r²SCAN", "starting_structure": "a guess, made by putting other elements into another crystal's structure, and relaxing or resizing it with learned potentials"}, "values": {"sites": {"Ir": {"isomer_shift_mm_per_s": 1.73, "quadrupole_splitting_mm_per_s": 0.25, "Vzz_1e21_V_per_m2": 1.63, "asymmetry": 0, "Vzz_axis": "along c (towards a neighbouring Ti)", "contact_hyperfine_field_T": null}}}, "ground_state": {"method": "r²SCAN", "program": "dft", "energy_above_hull_meV_per_atom": 0, "magnetic_order": "ferromagnetic"}, "notes_on_the_results": {"notes": ["The parameters are for atoms at rest. Velocities are for the γ ray of 73 keV. The splitting has the sign of eQVzz, for the ground level's tabulated quadrupole moment Q of +751 mb (Stone, IAEA, INDC(NDS)-0833, 2021).", "At Ir the calculation gives a contact hyperfine field of −4.9 T, counted as positive along the crystal's net spin moment.", "By Löwdin's projections in the DFT code, Ir's d orbitals hold 7.95 electrons, and dxy + dx²−y² − (dxz + dyz)/2 − dz² is 0.00, with z along the axis of Vzz. These counts move charge from anions to cations, so they compare only between sites with like neighbours, and to about 0.03 electron. A positive imbalance makes Vzz more positive, but uneven p orbitals, which aren't counted, often outweigh it.", "The isomer shift is against Ir metal, from the density at the nucleus by a straight line that is fitted to the measured shifts of 7 sites. So few sites make the known error itself unsure, and five of them are complex ions, which we calculated in salts of our own choice."]}, "run_times": {"this_property": ["r²SCAN single point with electric field gradients (6 atoms, 5,808 k-points, spin-polarised): 81 s on 16 vCPUs (Intel Xeon).", "r²SCAN single point with electric field gradients on a coarser k-mesh as a check (6 atoms, 2,304 k-points, spin-polarised): 2.8 min on 4 vCPUs (Intel Xeon).", "r²SCAN single point (6 atoms, 1,152 k-points, spin-polarised): 75 s on 4 vCPUs (AMD EPYC).", "Together these used 38 vCPU-minutes."]}}